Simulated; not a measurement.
{"material": "amorphous B₅₈Si₂₃N₁₉ at 2.611 g/cm³", "family": "covalent amorphous films", "design": {"base": "B", "second": "N", "second_percent": 19, "third": "Si", "third_percent": 23, "fourth": null, "fourth_percent": 0, "packing": 98}, "nominal_atomic_percent": {"B": 58.0, "N": 19.0, "Si": 23.0}, "method": "One cell of this glass, which learned potentials quenched from the melt and DFT then relaxed. One cell's values scatter about the glass's. Springs hindered gas molecules from forming while it was hot, and where there is Si they also hinder any O from bonding to C or H. The density is an input. So fast a quench leaves far more dangling bonds than a real film has, and the composition may really crystallise or unmix. VASP then calculated the cells in r²SCAN+rVV10 at one k-point, without spin. A cell counts as relaxed if no force is over 0.15 eV/Å. A learned potential proposes how the ions follow a strain or a field, and directions in which it slides are pinned. That can leave one cell's modulus a fifth too high. The moduli are Voigt's averages, an upper bound. Neighbours are counted within 0.4 Å of the sum of their covalent radii but not across four-membered rings, and their means are over the atoms other than hydrogen. The mean bond length averages each kind of bond's median, and leaves out bonds to hydrogen. The formation energy is from the elements' crystals and molecules, whose runs had their own cutoff and k-meshes, with no correction. The electrons' responses are plain r²SCAN's. The spectrum is of independent electrons on a finer mesh, with the empty bands raised by HSE06's shift. The index is at 633 nm, from ε∞ in a finite field, with that spectrum's dispersion. A defect's absorption can pull a cell's index below √ε∞.", "check_against_measurements": {"summary": "Against measurements on deposited films, at their measured densities, this method's mean error, and its root-mean-square error in a change, were: Young's modulus 15% high and 31% (9 cases, and 4 with no value); index 31% high and 76% (10 cases, and 7 with no value); dielectric constant κ 4% low and 23% (13 cases, and 1 with no value). Over amorphous materials of all sorts, they were 1% high and 2% for 50 bond lengths, and 1% high and 13% for 53 coordination numbers. The index did no better than predicting no change. No formation energy or thermal conductivity was compared.", "properties": {"Young's modulus": {"bar": "missed, with an error in a change of 31%, against a bar of 22% and 143% for predicting no change", "least_change_taken_as_resolved": "37%"}, "dielectric constant κ": {"bar": "missed, with an error in a change of 23%, against a bar of 15% and 40% for predicting no change", "least_change_taken_as_resolved": "27%"}, "mean bond length": {"bar": "missed, with an error in a change of 2.7% among films, against a bar of 2% and 22% for predicting no change", "least_change_taken_as_resolved": "4%"}, "mean coordination number": {"bar": "missed, with an error in a change of 13% (15% among films), against a bar of 10% and 69% for predicting no change", "least_change_taken_as_resolved": "17%"}}, "failed": {"refractive index": "an error in a change of 76%, against a bar of 3.5% and 18% for predicting no change"}}, "atoms_in_the_cell": {"B": 59, "N": 19, "Si": 23}, "density_g_per_cm3": 2.611, "youngs_modulus_gpa": 261.335, "mean_coordination": 4.634, "mean_bond_length_angstrom": 1.821, "formation_energy_ev_per_atom": -0.122, "pressure_gpa": 0.754, "bulk_modulus_gpa": 158.158, "shear_modulus_gpa": 106.702, "hse06_gap_between_levels_at_gamma_ev": 0.378, "failures": ["It gave no response to a field. Its ε∞ was very uneven or far too large, as a level in the gap can make it, and is left out."], "structure_from_the_learned_potential": {"cubic_cell_side_angstrom": 9.952, "positions_angstrom": {"B": [[3.615, 8.708, 8.021], [4.833, 7.693, 5.54], [8.538, 1.61, 1.98], [1.438, 1.716, 5.098], [8.569, 7.829, 5.285], [9.122, 7.729, 9.339], [5.705, 7.204, 9.505], [1.463, 0.687, 3.623], [7.731, 8.268, 6.9], [7.77, 9.915, 8.007], [8.321, 4.672, 8.688], [5.373, 8.632, 4.122], [2.901, 7.292, 8.663], [0.224, 8.515, 5.255], [8.207, 7.071, 8.031], [5.443, 5.923, 8.333], [4.446, 7.242, 3.837], [3.664, 8.701, 6.265], [3.809, 5.884, 7.773], [2.865, 9.538, 3.729], [8.659, 5.93, 3.342], [2.758, 7.587, 3.394], [6.388, 7.395, 7.805], [8.696, 2.431, 9.462], [3.14, 7.261, 5.222], [4.138, 8.156, 9.629], [1.853, 2.962, 0.869], [0.937, 8.966, 3.734], [8.506, 3.427, 3.94], [5.622, 3.267, 2.214], [4.104, 6.404, 9.474], [3.638, 0.207, 5.501], [4.05, 8.708, 2.866], [0.197, 0.317, 4.818], [2.925, 1.622, 6.147], [1.022, 2.699, 6.355], [9.051, 8.775, 8.077], [8.586, 9.948, 1.381], [6.293, 9.208, 7.241], [5.44, 8.698, 8.625], [1.397, 3.844, 7.527], [6.523, 9.935, 9.164], [5.367, 6.361, 6.59], [3.389, 4.319, 5.459], [5.449, 2.726, 6.824], [3.465, 5.864, 6.092], [9.813, 1.404, 6.222], [1.578, 7.641, 4.64], [9.942, 0.436, 0.354], [8.684, 1.079, 4.521], [3.882, 3.016, 6.457], [3.001, 4.414, 7.159], [6.403, 0.73, 5.759], [5.181, 9.425, 5.717], [9.277, 0.734, 7.801], [2.981, 1.206, 4.34], [3.976, 9.096, 1.177], [8.291, 9.249, 9.771], [2.695, 9.936, 7.005]], "N": [[5.342, 3.265, 3.61], [6.55, 1.982, 6.507], [6.277, 4.309, 1.501], [6.396, 6.978, 0.853], [9.754, 1.43, 9.116], [8.529, 5.644, 7.548], [5.082, 5.977, 3.362], [3.909, 5.58, 0.813], [7.411, 0.459, 4.82], [8.276, 3.266, 8.331], [6.165, 5.24, 5.859], [8.502, 4.541, 2.993], [8.392, 5.152, 0.092], [4.681, 2.369, 1.492], [8.775, 6.901, 2.3], [8.371, 2.6, 0.901], [8.726, 6.307, 4.833], [8.637, 2.09, 3.4], [8.367, 3.694, 5.392]], "Si": [[1.124, 7.049, 9.676], [1.352, 1.242, 1.712], [2.99, 0.818, 8.863], [3.774, 2.577, 3.182], [7.289, 8.897, 4.015], [3.721, 3.604, 0.443], [1.882, 4.044, 2.492], [5.476, 5.816, 1.724], [9.252, 8.563, 2.641], [4.797, 3.964, 8.341], [5.1, 4.719, 4.569], [2.35, 6.226, 1.763], [1.863, 9.331, 0.349], [7.958, 4.155, 1.379], [4.927, 0.78, 0.335], [1.556, 4.016, 4.751], [0.59, 6.121, 5.317], [0.546, 5.62, 7.604], [1.351, 2.543, 8.989], [8.221, 2.518, 6.689], [7.848, 5.224, 5.908], [0.753, 9.438, 6.905], [8.105, 6.796, 0.663]]}}, "structure_relaxed_by_dft": {"cubic_cell_side_angstrom": 9.952, "positions_angstrom": {"B": [[3.59, 8.764, 8.056], [4.841, 7.697, 5.549], [8.553, 1.613, 1.989], [1.448, 1.702, 5.079], [8.624, 7.821, 5.321], [9.172, 7.699, 9.318], [5.707, 7.193, 9.499], [1.487, 0.668, 3.652], [7.714, 8.244, 6.911], [7.803, 9.895, 8.021], [8.287, 4.644, 8.679], [5.416, 8.577, 4.128], [2.895, 7.315, 8.656], [0.236, 8.519, 5.307], [8.236, 7.055, 8.011], [5.419, 5.913, 8.315], [4.422, 7.236, 3.862], [3.672, 8.738, 6.228], [3.793, 5.904, 7.785], [2.926, 9.594, 3.826], [8.681, 5.938, 3.314], [2.71, 7.651, 3.456], [6.354, 7.398, 7.813], [8.664, 2.395, 9.444], [3.147, 7.295, 5.253], [4.151, 8.173, 9.66], [1.775, 2.963, 0.89], [0.995, 8.929, 3.779], [8.509, 3.449, 3.922], [5.648, 3.268, 2.216], [4.093, 6.405, 9.484], [3.677, 0.265, 5.52], [4.055, 8.716, 2.893], [0.198, 0.3, 4.799], [2.92, 1.659, 6.178], [1.051, 2.62, 6.364], [9.097, 8.778, 8.091], [8.723, 0.018, 1.413], [6.313, 9.222, 7.269], [5.434, 8.688, 8.641], [1.389, 3.798, 7.514], [6.552, 9.917, 9.161], [5.382, 6.384, 6.601], [3.347, 4.373, 5.454], [5.421, 2.733, 6.608], [3.41, 5.901, 6.12], [9.796, 1.395, 6.209], [1.553, 7.583, 4.73], [0.05, 0.347, 0.231], [8.713, 1.078, 4.489], [3.872, 3.076, 6.496], [2.968, 4.454, 7.16], [6.366, 0.75, 5.648], [5.213, 9.452, 5.732], [9.313, 0.707, 7.78], [3.013, 1.245, 4.329], [3.96, 9.103, 1.199], [8.343, 9.242, 9.787], [2.719, 0.024, 7.011]], "N": [[5.379, 3.259, 3.617], [6.533, 1.993, 6.446], [6.268, 4.316, 1.496], [6.388, 6.968, 0.855], [9.763, 1.426, 9.093], [8.492, 5.623, 7.543], [5.019, 5.965, 3.351], [3.878, 5.57, 0.828], [7.418, 0.462, 4.763], [8.239, 3.238, 8.316], [6.138, 5.264, 5.841], [8.52, 4.559, 2.968], [8.376, 5.152, 0.079], [4.674, 2.385, 1.48], [8.81, 6.926, 2.287], [8.35, 2.577, 0.885], [8.719, 6.317, 4.819], [8.651, 2.117, 3.393], [8.354, 3.725, 5.366]], "Si": [[1.127, 6.97, 9.645], [1.247, 1.237, 1.761], [3.045, 0.892, 8.817], [3.812, 2.59, 3.168], [7.299, 8.876, 4.05], [3.656, 3.602, 0.492], [1.946, 4.002, 2.539], [5.455, 5.812, 1.725], [9.271, 8.583, 2.713], [4.646, 3.976, 8.344], [5.079, 4.716, 4.548], [2.318, 6.207, 1.787], [1.92, 9.39, 0.32], [7.952, 4.142, 1.364], [4.94, 0.775, 0.34], [1.501, 3.931, 4.778], [0.583, 6.028, 5.302], [0.531, 5.555, 7.599], [1.322, 2.536, 9.003], [8.222, 2.514, 6.633], [7.821, 5.24, 5.887], [0.784, 9.455, 6.905], [8.105, 6.806, 0.663]]}}, "run_times": ["melt and quenches on learned NEPs in LAMMPS, and an anneal on PET-MAD-S 1.6, 6 runs (99 to 101 atoms): 6,782 to 7,011 s each on 4 vCPUs (AMD EPYC).", "r²SCAN+rVV10 relaxation in VASP, 6 runs (99 to 101 atoms): 375 to 778 s each on 16 vCPUs (AMD EPYC, Intel Xeon).", "r²SCAN response to a field in VASP, 3 runs (99 to 101 atoms): 502 to 1,038 s each on 16 vCPUs (Intel Xeon).", "r²SCAN+rVV10 force constants in VASP, 3 runs (99 to 101 atoms): 536 to 724 s each on 16 vCPUs (AMD EPYC).", "r²SCAN+rVV10 elastic constants in VASP, 6 runs (99 to 101 atoms): 494 to 1,042 s each on 16 vCPUs (AMD EPYC, Intel Xeon).", "HSE06 levels in VASP, 4 runs (99 to 101 atoms): 43 to 91 s each on 16 vCPUs (AMD EPYC, Intel Xeon).", "r²SCAN optical spectrum in VASP, 4 runs (99 to 101 atoms): 199 to 335 s each on 16 vCPUs (AMD EPYC).", "r²SCAN response to a field in VASP, with no result: 61 s on 16 vCPUs (AMD EPYC)."]}